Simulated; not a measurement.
{"material": "amorphous Al₀.₉Si₀.₁O₁.₁₃N₀.₂₈ on GaN", "family": "amorphous insulators on GaN and silicon carbide", "design": {"channel": "GaN", "host": "Al", "guest": "Si", "share": 0.1, "nitrogen": 0.2}, "what": "one periodic stack of amorphous Al₀.₉Si₀.₁O₁.₁₃N₀.₂₈ and GaN(0001), with two interfaces", "formula": "Al52Ga120H18N138O72Si6", "method": "Quenched from the melt with the learned potential PET-MAD, and partly relaxed in r²SCAN with the channel's inner planes held. The barriers use this stack's line-up, HSE06 edges for the channel, and dielectric-dependent PBE0 edges for the vibrating glass. The channel is two mirrored halves, whose backs are capped with hydrogen and face each other across a gap.", "check_against_measurements": {"summary": "Barriers for holes were compared with 18 photoemission values from three groups, mostly of simple oxides on GaN. A change of insulator within one group's values was 0.63 eV off, against 1.03 eV for predicting no change, but among the metal oxides alone it was hardly better than predicting no change. Barriers for electrons failed the same check (1.6 eV off, no better than no change), and oxynitrides, the interface's own dipole and the other properties are unchecked.", "properties": {"barrier for holes": {"bar": "missed, with an error in a change of 0.63 eV, where 0.5 was allowed and predicting no change gives 1.03", "least_change_taken_as_resolved": "0.65 eV"}}, "failed": {"barrier for electrons": "an error in a change of 1.63 eV, against a bar of 0.50 and 1.60 for predicting no change"}}, "known_limit": "Against 12 measured cases on GaN and SiC, ten of this method's conduction edges were within about 0.8 eV, as often high as low. MgO's was about 3 eV too low, and that of an oxide of Al and Ti 1.5 eV too high. So a change in the barrier for electrons between insulators was no better than predicting none.", "caveats": ["By our own rule, a cell is partly crystallised if its cations' strongest Bragg peak is over half a perfect crystal's. Glassy ones have 0.15 to 0.4 of it, and some lie between.", "The hybrid's gaps of these glasses can miss those of real films by about 2 eV either way. Silica's is 9.9 eV against a measured 8.9 (Afanas'ev and Stesmans, 2000), and MgO's barriers on GaN are 2.3 eV for holes and 0.1 for electrons, against a measured 1.2 and 2.8 (Supardan and colleagues, 2019)."], "against_photoemission": "This very pair wasn't compared. In the check's Al₂O₃ on GaN, the insulator's conduction edge over the channel's valence edge is 0.13 eV above the median of 3 series of measurements (whose values span 0.8 eV), and the barrier for holes is within 0.1 eV of the median of 2 series of measurements (whose values span 0.8 eV). Nitrogen moves the valence edge, and this design may miss by another amount.", "quench_ps": 14.1, "partly_crystallised": false, "strongest_bragg_peak_of_the_cations": 0.193, "barriers_ev": {"electrons": 2.692, "holes": 0.234}, "r2scan_gap_at_one_k_point_ev": 0.451, "largest_force_left_ev_angstrom": 0.085, "structure_from_learned_potential": {"lattice_angstrom": [[9.567, 5.524, 0.0], [-9.567, 5.524, 0.0], [0.0, 0.0, 47.658]], "sites_fractional": [["Ga", 0.0067, 0.5064, 0.5925], ["Ga", 0.1617, 0.8325, 0.5913], ["Ga", 0.9942, 0.9898, 0.5925], ["Ga", 0.1613, 0.3323, 0.586], ["Ga", 0.3401, 0.6768, 0.5891], ["Ga", 0.3261, 0.1653, 0.5894], ["Ga", 0.4941, 0.4999, 0.5868], ["Ga", 0.6681, 0.8446, 0.5894], ["Ga", 0.4988, 0.0033, 0.5872], ["Ga", 0.6652, 0.3357, 0.5851], ["Ga", 0.824, 0.6622, 0.5866], ["Ga", 0.8342, 0.1751, 0.5866], ["N", 0.1678, 0.6714, 0.5756], ["N", 0.3289, 0.0006, 0.5765], ["N", 0.1584, 0.1602, 0.5756], ["N", 0.331, 0.5028, 0.5752], ["N", 0.5061, 0.8421, 0.5737], ["N", 0.4944, 0.3317, 0.5748], ["N", 0.6607, 0.6712, 0.5759], ["N", 0.8381, 0.0064, 0.5764], ["N", 0.6651, 0.17, 0.5738], ["N", 0.8356, 0.5009, 0.5756], ["N", 0.994, 0.8282, 0.5755], ["N", 1.0, 0.3404, 0.5743], ["Ga", 0.1664, 0.6672, 0.5351], ["Ga", 0.3318, 0.9993, 0.5348], ["Ga", 0.1647, 0.1644, 0.5346], ["Ga", 0.3329, 0.5012, 0.534], ["Ga", 0.5008, 0.8339, 0.5337], ["Ga", 0.4983, 0.3322, 0.5336], ["Ga", 0.6659, 0.6681, 0.5341], ["Ga", 0.835, 0.0007, 0.5348], ["Ga", 0.6665, 0.1664, 0.5332], ["Ga", 0.8357, 0.5005, 0.5342], ["Ga", 0.0006, 0.8337, 0.5346], ["Ga", 0.0, 0.3354, 0.5339], ["N", 0.0, 0.5, 0.5208], ["N", 0.1667, 0.8333, 0.5208], ["N", 0.0, 0.0, 0.5208], ["N", 0.1667, 0.3333, 0.5208], ["N", 0.3333, 0.6667, 0.5208], ["N", 0.3333, 0.1667, 0.5208], ["N", 0.5, 0.5, 0.5208], ["N", 0.6667, 0.8333, 0.5208], ["N", 0.5, 0.0, 0.5208], ["N", 0.6667, 0.3333, 0.5208], ["N", 0.8333, 0.6667, 0.5208], ["N", 0.8333, 0.1667, 0.5208], ["Ga", 0.0, 0.5, 0.4797], ["Ga", 0.1667, 0.8333, 0.4797], ["Ga", 0.0, 0.0, 0.4797], ["Ga", 0.1667, 0.3333, 0.4797], ["Ga", 0.3333, 0.6667, 0.4797], ["Ga", 0.3333, 0.1667, 0.4797], ["Ga", 0.5, 0.5, 0.4797], ["Ga", 0.6667, 0.8333, 0.4797], ["Ga", 0.5, 0.0, 0.4797], ["Ga", 0.6667, 0.3333, 0.4797], ["Ga", 0.8333, 0.6667, 0.4797], ["Ga", 0.8333, 0.1667, 0.4797], ["N", 0.1667, 0.6667, 0.4663], ["N", 0.3333, 1.0, 0.4663], ["N", 0.1667, 0.1667, 0.4663], ["N", 0.3333, 0.5, 0.4663], ["N", 0.5, 0.8333, 0.4663], ["N", 0.5, 0.3333, 0.4663], ["N", 0.6667, 0.6667, 0.4663], ["N", 0.8333, 1.0, 0.4663], ["N", 0.6667, 0.1667, 0.4663], ["N", 0.8333, 0.5, 0.4663], ["N", 0.0, 0.8333, 0.4663], ["N", 1.0, 0.3333, 0.4663], ["Ga", 0.1667, 0.6667, 0.4252], ["Ga", 0.3333, 1.0, 0.4252], ["Ga", 0.1667, 0.1667, 0.4252], ["Ga", 0.3333, 0.5, 0.4252], ["Ga", 0.5, 0.8333, 0.4252], ["Ga", 0.5, 0.3333, 0.4252], ["Ga", 0.6667, 0.6667, 0.4252], ["Ga", 0.8333, 1.0, 0.4252], ["Ga", 0.6667, 0.1667, 0.4252], ["Ga", 0.8333, 0.5, 0.4252], ["Ga", 0.0, 0.8333, 0.4252], ["Ga", 1.0, 0.3333, 0.4252], ["N", 0.0, 0.5, 0.4118], ["N", 0.1667, 0.8333, 0.4118], ["N", 0.0, 0.0, 0.4118], ["N", 0.1667, 0.3333, 0.4118], ["N", 0.3333, 0.6667, 0.4118], ["N", 0.3333, 0.1667, 0.4118], ["N", 0.5, 0.5, 0.4118], ["N", 0.6667, 0.8333, 0.4118], ["N", 0.5, 0.0, 0.4118], ["N", 0.6667, 0.3333, 0.4118], ["N", 0.8333, 0.6667, 0.4118], ["N", 0.8333, 0.1667, 0.4118], ["Ga", 0.0, 0.5, 0.3707], ["Ga", 0.1667, 0.8333, 0.3707], ["Ga", 0.0, 0.0, 0.3707], ["Ga", 0.1667, 0.3333, 0.3707], ["Ga", 0.3333, 0.6667, 0.3707], ["Ga", 0.3333, 0.1667, 0.3707], ["Ga", 0.5, 0.5, 0.3707], ["Ga", 0.6667, 0.8333, 0.3707], ["Ga", 0.5, 0.0, 0.3707], ["Ga", 0.6667, 0.3333, 0.3707], ["Ga", 0.8333, 0.6667, 0.3707], ["Ga", 0.8333, 0.1667, 0.3707], ["N", 0.1667, 0.6667, 0.3573], ["N", 0.3333, 1.0, 0.3573], ["N", 0.1667, 0.1667, 0.3573], ["N", 0.3333, 0.5, 0.3573], ["N", 0.5, 0.8333, 0.3573], ["N", 0.5, 0.3333, 0.3573], ["N", 0.6667, 0.6667, 0.3573], ["N", 0.8333, 1.0, 0.3573], ["N", 0.6667, 0.1667, 0.3573], ["N", 0.8333, 0.5, 0.3573], ["N", 0.0, 0.8333, 0.3573], ["N", 1.0, 0.3333, 0.3573], ["H", 0.3333, 1.0, 0.3359], ["H", 0.1667, 0.1667, 0.3359], ["H", 0.3333, 0.5, 0.3359], ["H", 0.5, 0.8333, 0.3359], ["H", 0.6667, 0.6667, 0.3359], ["H", 0.6667, 0.1667, 0.3359], ["H", 0.8333, 0.5, 0.3359], ["H", 0.0, 0.8333, 0.3359], ["H", 1.0, 0.3333, 0.3359], ["Ga", 0.0085, 0.4986, 0.0007], ["Ga", 0.1672, 0.8338, 0.0014], ["Ga", 0.0031, 0.9984, 0.0014], ["Ga", 0.1713, 0.3324, 0.9984], ["Ga", 0.3372, 0.6691, 0.0067], ["Ga", 0.3302, 0.1583, 0.9943], ["Ga", 0.5087, 0.5018, 0.9989], ["Ga", 0.6653, 0.8319, 0.0054], ["Ga", 0.4951, 0.9978, 0.0027], ["Ga", 0.683, 0.3405, 0.9968], ["Ga", 0.8393, 0.6709, 0.0015], ["Ga", 0.8265, 0.1536, 0.9963], ["N", 0.1704, 0.6672, 0.0147], ["N", 0.3323, 0.0015, 0.0143], ["N", 0.1709, 0.1672, 0.0126], ["N", 0.3392, 0.5012, 0.0125], ["N", 0.5002, 0.8353, 0.0168], ["N", 0.5062, 0.3312, 0.0092], ["N", 0.6693, 0.6642, 0.0147], ["N", 0.8354, 0.9989, 0.0142], ["N", 0.6683, 0.1681, 0.0117], ["N", 0.8411, 0.5038, 0.0129], ["N", 0.0012, 0.8336, 0.0153], ["N", 0.9982, 0.3232, 0.0116], ["Ga", 0.1657, 0.6671, 0.0556], ["Ga", 0.3327, 0.0012, 0.0546], ["Ga", 0.1683, 0.1667, 0.0537], ["Ga", 0.334, 0.4983, 0.0548], ["Ga", 0.5004, 0.8346, 0.0569], ["Ga", 0.5003, 0.3313, 0.0525], ["Ga", 0.6668, 0.6652, 0.0553], ["Ga", 0.8351, 0.0018, 0.0549], ["Ga", 0.6682, 0.168, 0.0537], ["Ga", 0.8339, 0.5001, 0.0543], ["Ga", 1.0, 0.8337, 0.0554], ["Ga", 0.9996, 0.3305, 0.0534], ["N", 0.0, 0.5, 0.0679], ["N", 0.1667, 0.8333, 0.0679], ["N", 0.0, 0.0, 0.0679], ["N", 0.1667, 0.3333, 0.0679], ["N", 0.3333, 0.6667, 0.0679], ["N", 0.3333, 0.1667, 0.0679], ["N", 0.5, 0.5, 0.0679], ["N", 0.6667, 0.8333, 0.0679], ["N", 0.5, 0.0, 0.0679], ["N", 0.6667, 0.3333, 0.0679], ["N", 0.8333, 0.6667, 0.0679], ["N", 0.8333, 0.1667, 0.0679], ["Ga", 0.0, 0.5, 0.109], ["Ga", 0.1667, 0.8333, 0.109], ["Ga", 0.0, 0.0, 0.109], ["Ga", 0.1667, 0.3333, 0.109], ["Ga", 0.3333, 0.6667, 0.109], ["Ga", 0.3333, 0.1667, 0.109], ["Ga", 0.5, 0.5, 0.109], ["Ga", 0.6667, 0.8333, 0.109], ["Ga", 0.5, 0.0, 0.109], ["Ga", 0.6667, 0.3333, 0.109], ["Ga", 0.8333, 0.6667, 0.109], ["Ga", 0.8333, 0.1667, 0.109], ["N", 0.1667, 0.6667, 0.1224], ["N", 0.3333, 1.0, 0.1224], ["N", 0.1667, 0.1667, 0.1224], ["N", 0.3333, 0.5, 0.1224], ["N", 0.5, 0.8333, 0.1224], ["N", 0.5, 0.3333, 0.1224], ["N", 0.6667, 0.6667, 0.1224], ["N", 0.8333, 1.0, 0.1224], ["N", 0.6667, 0.1667, 0.1224], ["N", 0.8333, 0.5, 0.1224], ["N", 0.0, 0.8333, 0.1224], ["N", 1.0, 0.3333, 0.1224], ["Ga", 0.1667, 0.6667, 0.1635], ["Ga", 0.3333, 1.0, 0.1635], ["Ga", 0.1667, 0.1667, 0.1635], ["Ga", 0.3333, 0.5, 0.1635], ["Ga", 0.5, 0.8333, 0.1635], ["Ga", 0.5, 0.3333, 0.1635], ["Ga", 0.6667, 0.6667, 0.1635], ["Ga", 0.8333, 1.0, 0.1635], ["Ga", 0.6667, 0.1667, 0.1635], ["Ga", 0.8333, 0.5, 0.1635], ["Ga", 0.0, 0.8333, 0.1635], ["Ga", 1.0, 0.3333, 0.1635], ["N", 0.0, 0.5, 0.1769], ["N", 0.1667, 0.8333, 0.1769], ["N", 0.0, 0.0, 0.1769], ["N", 0.1667, 0.3333, 0.1769], ["N", 0.3333, 0.6667, 0.1769], ["N", 0.3333, 0.1667, 0.1769], ["N", 0.5, 0.5, 0.1769], ["N", 0.6667, 0.8333, 0.1769], ["N", 0.5, 0.0, 0.1769], ["N", 0.6667, 0.3333, 0.1769], ["N", 0.8333, 0.6667, 0.1769], ["N", 0.8333, 0.1667, 0.1769], ["Ga", 0.0, 0.5, 0.218], ["Ga", 0.1667, 0.8333, 0.218], ["Ga", 0.0, 0.0, 0.218], ["Ga", 0.1667, 0.3333, 0.218], ["Ga", 0.3333, 0.6667, 0.218], ["Ga", 0.3333, 0.1667, 0.218], ["Ga", 0.5, 0.5, 0.218], ["Ga", 0.6667, 0.8333, 0.218], ["Ga", 0.5, 0.0, 0.218], ["Ga", 0.6667, 0.3333, 0.218], ["Ga", 0.8333, 0.6667, 0.218], ["Ga", 0.8333, 0.1667, 0.218], ["N", 0.1667, 0.6667, 0.2314], ["N", 0.3333, 1.0, 0.2314], ["N", 0.1667, 0.1667, 0.2314], ["N", 0.3333, 0.5, 0.2314], ["N", 0.5, 0.8333, 0.2314], ["N", 0.5, 0.3333, 0.2314], ["N", 0.6667, 0.6667, 0.2314], ["N", 0.8333, 1.0, 0.2314], ["N", 0.6667, 0.1667, 0.2314], ["N", 0.8333, 0.5, 0.2314], ["N", 0.0, 0.8333, 0.2314], ["N", 1.0, 0.3333, 0.2314], ["H", 0.3333, 1.0, 0.2528], ["H", 0.1667, 0.1667, 0.2528], ["H", 0.3333, 0.5, 0.2528], ["H", 0.5, 0.8333, 0.2528], ["H", 0.6667, 0.6667, 0.2528], ["H", 0.6667, 0.1667, 0.2528], ["H", 0.8333, 0.5, 0.2528], ["H", 0.0, 0.8333, 0.2528], ["H", 1.0, 0.3333, 0.2528], ["N", 0.1063, 0.4865, 0.8198], ["Al", 0.6693, 0.3305, 0.8565], ["Al", 0.738, 0.7101, 0.7488], ["O", 0.3644, 0.6158, 0.933], ["Al", 0.8982, 0.0336, 0.9391], ["Al", 0.2164, 0.2041, 0.9381], ["Al", 0.3348, 0.3282, 0.7593], ["N", 0.1675, 0.0507, 0.6844], ["N", 0.2817, 0.9156, 0.8394], ["N", 0.2607, 0.3475, 0.6768], ["N", 0.3016, 0.1168, 0.9558], ["N", 0.0655, 0.9834, 0.8515], ["Al", 0.5638, 0.2765, 0.7414], ["O", 0.6735, 0.818, 0.7359], ["O", 0.9468, 0.1476, 0.6616], ["O", 0.6851, 0.254, 0.7667], ["Al", 0.3048, 0.329, 0.642], ["Al", 0.2623, 0.0722, 0.7173], ["Al", 0.1143, 0.0296, 0.8903], ["O", 0.3703, 0.8831, 0.7831], ["O", 0.8428, 0.1869, 0.8071], ["Al", 0.5798, 0.056, 0.8951], ["Al", 0.0677, 0.9902, 0.7613], ["Al", 0.0138, 0.5448, 0.671], ["O", 0.6983, 0.608, 0.7785], ["O", 0.8481, 0.9391, 0.8136], ["Al", 0.9459, 0.7434, 0.6454], ["Al", 0.9564, 0.2267, 0.8921], ["Al", 0.3621, 0.4819, 0.7021], ["Al", 0.9457, 0.2896, 0.8387], ["O", 0.0416, 0.6844, 0.8644], ["N", 0.0509, 0.5186, 0.6314], ["O", 0.9112, 0.1324, 0.8585], ["O", 0.3595, 0.3905, 0.7967], ["O", 0.3879, 0.8563, 0.7242], ["O", 0.48, 0.8927, 0.6766], ["Al", 0.0987, 0.5468, 0.8599], ["O", 0.3071, 0.1147, 0.8888], ["O", 0.7717, 0.8568, 0.9261], ["Si", 0.157, 0.1092, 0.8242], ["O", 0.4562, 0.1317, 0.7177], ["O", 0.9737, 0.6131, 0.9239], ["Al", 0.1061, 0.1809, 0.686], ["Al", 0.093, 0.8224, 0.8393], ["O", 0.6091, 0.3729, 0.8868], ["O", 0.765, 0.0936, 0.9006], ["O", 0.7191, 0.6487, 0.7142], ["O", 0.774, 0.619, 0.6264], ["N", 0.9143, 0.6305, 0.6757], ["Al", 0.52, 0.879, 0.6412], ["Si", 0.6372, 0.4718, 0.6394], ["O", 0.1795, 0.3834, 0.7653], ["O", 0.2678, 0.5621, 0.7178], ["Al", 0.6678, 0.1413, 0.7939], ["Al", 0.1099, 0.7354, 0.9004], ["Al", 0.4723, 0.2584, 0.9073], ["O", 0.198, 0.6687, 0.6764], ["Al", 0.5415, 0.0342, 0.7016], ["Al", 0.4655, 0.3165, 0.8066], ["O", 0.8349, 0.7039, 0.9623], ["O", 0.9525, 0.367, 0.6772], ["O", 0.4213, 0.4289, 0.7307], ["Si", 0.9366, 0.472, 0.9404], ["O", 0.1561, 0.3255, 0.6248], ["Al", 0.2059, 0.3979, 0.8049], ["Al", 0.7466, 0.9927, 0.7441], ["Al", 0.5932, 0.926, 0.9483], ["O", 0.0165, 0.714, 0.8085], ["Al", 0.2652, 0.5688, 0.7536], ["N", 0.5448, 0.143, 0.925], ["O", 0.7531, 0.8428, 0.8686], ["N", 0.5355, 0.8776, 0.9096], ["O", 0.1416, 0.8271, 0.9643], ["Al", 0.1629, 0.001, 0.6472], ["O", 0.0554, 0.8706, 0.91], ["O", 0.61, 0.3711, 0.8263], ["O", 0.2903, 0.1641, 0.6289], ["O", 0.3715, 0.3388, 0.9197], ["O", 0.4557, 0.9386, 0.9655], ["O", 0.8319, 0.3493, 0.8497], ["O", 0.6841, 0.8968, 0.6283], ["Al", 0.3558, 0.7277, 0.6966], ["O", 0.895, 0.5161, 0.7758], ["O", 0.5395, 0.0392, 0.6257], ["O", 0.2805, 0.849, 0.9183], ["O", 0.5452, 0.1284, 0.8657], ["O", 0.5417, 0.5392, 0.9592], ["O", 0.1988, 0.1626, 0.7424], ["O", 0.7723, 0.8887, 0.6807], ["Al", 0.2721, 0.8379, 0.7519], ["O", 0.9892, 0.9791, 0.9621], ["Al", 0.2092, 0.6985, 0.6394], ["O", 0.9393, 0.3459, 0.7463], ["O", 0.5191, 0.0952, 0.8128], ["O", 0.679, 0.1642, 0.675], ["Al", 0.8837, 0.9665, 0.8489], ["O", 0.6527, 0.3389, 0.6263], ["O", 0.0569, 0.3776, 0.8713], ["O", 0.9218, 0.8086, 0.7601], ["N", 0.7333, 0.4096, 0.7258], ["O", 0.7102, 0.0804, 0.7182], ["O", 0.9973, 0.1977, 0.7114], ["O", 0.4869, 0.4549, 0.6267], ["Al", 0.0082, 0.3306, 0.6426], ["Al", 0.0059, 0.8273, 0.9464], ["Al", 0.7341, 0.2171, 0.9367], ["Al", 0.3607, 0.9966, 0.9421], ["O", 0.4145, 0.6528, 0.7732], ["Al", 0.3778, 0.4741, 0.9405], ["O", 0.4803, 0.6592, 0.6898], ["O", 0.3283, 0.1887, 0.8317], ["O", 0.62, 0.4574, 0.6721], ["O", 0.133, 0.0252, 0.7956], ["O", 0.113, 0.2308, 0.8212], ["Al", 0.0257, 0.2489, 0.7465], ["N", 0.0496, 0.136, 0.9136], ["O", 0.1894, 0.9331, 0.7431], ["Si", 0.4034, 0.9286, 0.8172], ["Al", 0.6861, 0.7104, 0.9504], ["O", 0.7749, 0.373, 0.9585], ["O", 0.0516, 0.5032, 0.964], ["O", 0.4766, 0.8359, 0.8238], ["N", 0.9279, 0.072, 0.7624], ["Si", 0.8246, 0.3899, 0.7515], ["Al", 0.699, 0.8971, 0.896], ["Si", 0.8332, 0.0418, 0.7928], ["N", 0.9725, 0.9314, 0.6326], ["Al", 0.7589, 0.5323, 0.6972], ["Al", 0.351, 0.7335, 0.9112], ["Al", 0.8436, 0.9666, 0.6496], ["O", 0.1674, 0.6539, 0.7631], ["O", 0.9022, 0.3368, 0.9202], ["Al", 0.8487, 0.1939, 0.6917], ["O", 0.6144, 0.8011, 0.9681], ["O", 0.2303, 0.3416, 0.9613], ["N", 0.1421, 0.8251, 0.6322], ["Al", 0.6759, 0.1973, 0.6397], ["N", 0.3733, 0.7297, 0.6262], ["O", 0.8371, 0.2309, 0.6241], ["O", 0.2127, 0.646, 0.8877], ["Al", 0.8722, 0.6658, 0.7849], ["Al", 0.4999, 0.8146, 0.7878], ["N", 0.7763, 0.0923, 0.9572], ["Al", 0.6551, 0.7535, 0.7001], ["O", 0.4561, 0.2693, 0.7696], ["Al", 0.3732, 0.0877, 0.8556], ["Al", 0.0611, 0.5849, 0.7941], ["N", 0.6653, 0.9803, 0.779]]}, "structure_after_r2scan": {"lattice_angstrom": [[9.567, 5.524, 0.0], [-9.567, 5.524, 0.0], [0.0, 0.0, 47.658]], "sites_fractional": [["Ga", 0.0072, 0.5042, 0.5928], ["Ga", 0.1604, 0.8305, 0.5917], ["Ga", 0.9938, 0.988, 0.5927], ["Ga", 0.1609, 0.3305, 0.5861], ["Ga", 0.3396, 0.6759, 0.5893], ["Ga", 0.3258, 0.1639, 0.5897], ["Ga", 0.4939, 0.4986, 0.5872], ["Ga", 0.6677, 0.8437, 0.5896], ["Ga", 0.4983, 0.0017, 0.5876], ["Ga", 0.6649, 0.3342, 0.5855], ["Ga", 0.8238, 0.661, 0.5869], ["Ga", 0.8338, 0.1739, 0.5869], ["N", 0.1673, 0.6699, 0.5756], ["N", 0.3286, 0.9992, 0.5766], ["N", 0.1587, 0.1588, 0.5756], ["N", 0.331, 0.5013, 0.5753], ["N", 0.5063, 0.8414, 0.5737], ["N", 0.4946, 0.3309, 0.5749], ["N", 0.6604, 0.67, 0.576], ["N", 0.8377, 0.0053, 0.5764], ["N", 0.6647, 0.1687, 0.5739], ["N", 0.8351, 0.4997, 0.5757], ["N", 0.9933, 0.8268, 0.5754], ["N", 0.9996, 0.3387, 0.5743], ["Ga", 0.1662, 0.6672, 0.5353], ["Ga", 0.3319, 0.9992, 0.5351], ["Ga", 0.1648, 0.1644, 0.5348], ["Ga", 0.3329, 0.501, 0.5343], ["Ga", 0.5009, 0.8341, 0.5338], ["Ga", 0.4983, 0.3321, 0.5339], ["Ga", 0.6658, 0.668, 0.5343], ["Ga", 0.835, 0.0007, 0.535], ["Ga", 0.6663, 0.1662, 0.5335], ["Ga", 0.8358, 0.5005, 0.5345], ["Ga", 0.0004, 0.8334, 0.5348], ["Ga", 0.0001, 0.3353, 0.5341], ["N", 0.0, 0.5, 0.5208], ["N", 0.1667, 0.8333, 0.5208], ["N", 0.0, 0.0, 0.5208], ["N", 0.1667, 0.3333, 0.5208], ["N", 0.3333, 0.6667, 0.5208], ["N", 0.3333, 0.1667, 0.5208], ["N", 0.5, 0.5, 0.5208], ["N", 0.6667, 0.8333, 0.5208], ["N", 0.5, 0.0, 0.5208], ["N", 0.6667, 0.3333, 0.5208], ["N", 0.8333, 0.6667, 0.5208], ["N", 0.8333, 0.1667, 0.5208], ["Ga", 0.0, 0.5, 0.4797], ["Ga", 0.1667, 0.8333, 0.4797], ["Ga", 0.0, 0.0, 0.4797], ["Ga", 0.1667, 0.3333, 0.4797], ["Ga", 0.3333, 0.6667, 0.4797], ["Ga", 0.3333, 0.1667, 0.4797], ["Ga", 0.5, 0.5, 0.4797], ["Ga", 0.6667, 0.8333, 0.4797], ["Ga", 0.5, 0.0, 0.4797], ["Ga", 0.6667, 0.3333, 0.4797], ["Ga", 0.8333, 0.6667, 0.4797], ["Ga", 0.8333, 0.1667, 0.4797], ["N", 0.1667, 0.6667, 0.4663], ["N", 0.3333, 1.0, 0.4663], ["N", 0.1667, 0.1667, 0.4663], ["N", 0.3333, 0.5, 0.4663], ["N", 0.5, 0.8333, 0.4663], ["N", 0.5, 0.3333, 0.4663], ["N", 0.6667, 0.6667, 0.4663], ["N", 0.8333, 1.0, 0.4663], ["N", 0.6667, 0.1667, 0.4663], ["N", 0.8333, 0.5, 0.4663], ["N", 0.0, 0.8333, 0.4663], ["N", 1.0, 0.3333, 0.4663], ["Ga", 0.1667, 0.6667, 0.4252], ["Ga", 0.3333, 1.0, 0.4252], ["Ga", 0.1667, 0.1667, 0.4252], ["Ga", 0.3333, 0.5, 0.4252], ["Ga", 0.5, 0.8333, 0.4252], ["Ga", 0.5, 0.3333, 0.4252], ["Ga", 0.6667, 0.6667, 0.4252], ["Ga", 0.8333, 1.0, 0.4252], ["Ga", 0.6667, 0.1667, 0.4252], ["Ga", 0.8333, 0.5, 0.4252], ["Ga", 0.0, 0.8333, 0.4252], ["Ga", 1.0, 0.3333, 0.4252], ["N", 0.0, 0.5, 0.4118], ["N", 0.1667, 0.8333, 0.4118], ["N", 0.0, 0.0, 0.4118], ["N", 0.1667, 0.3333, 0.4118], ["N", 0.3333, 0.6667, 0.4118], ["N", 0.3333, 0.1667, 0.4118], ["N", 0.5, 0.5, 0.4118], ["N", 0.6667, 0.8333, 0.4118], ["N", 0.5, 0.0, 0.4118], ["N", 0.6667, 0.3333, 0.4118], ["N", 0.8333, 0.6667, 0.4118], ["N", 0.8333, 0.1667, 0.4118], ["Ga", 0.0, 0.5, 0.3707], ["Ga", 0.1667, 0.8333, 0.3707], ["Ga", 0.0, 0.0, 0.3707], ["Ga", 0.1667, 0.3333, 0.3707], ["Ga", 0.3333, 0.6667, 0.3707], ["Ga", 0.3333, 0.1667, 0.3707], ["Ga", 0.5, 0.5, 0.3707], ["Ga", 0.6667, 0.8333, 0.3707], ["Ga", 0.5, 0.0, 0.3707], ["Ga", 0.6667, 0.3333, 0.3707], ["Ga", 0.8333, 0.6667, 0.3707], ["Ga", 0.8333, 0.1667, 0.3707], ["N", 0.1667, 0.6667, 0.3573], ["N", 0.3333, 1.0, 0.3573], ["N", 0.1667, 0.1667, 0.3573], ["N", 0.3333, 0.5, 0.3573], ["N", 0.5, 0.8333, 0.3573], ["N", 0.5, 0.3333, 0.3573], ["N", 0.6667, 0.6667, 0.3573], ["N", 0.8333, 1.0, 0.3573], ["N", 0.6667, 0.1667, 0.3573], ["N", 0.8333, 0.5, 0.3573], ["N", 0.0, 0.8333, 0.3573], ["N", 1.0, 0.3333, 0.3573], ["H", 0.3333, 1.0, 0.3359], ["H", 0.1667, 0.1667, 0.3359], ["H", 0.3333, 0.5, 0.3359], ["H", 0.5, 0.8333, 0.3359], ["H", 0.6667, 0.6667, 0.3359], ["H", 0.6667, 0.1667, 0.3359], ["H", 0.8333, 0.5, 0.3359], ["H", 0.0, 0.8333, 0.3359], ["H", 1.0, 0.3333, 0.3359], ["Ga", 0.0077, 0.4981, 0.0005], ["Ga", 0.165, 0.8321, 0.0012], ["Ga", 0.0015, 0.9976, 0.0013], ["Ga", 0.1701, 0.3318, 0.9985], ["Ga", 0.3372, 0.6697, 0.0053], ["Ga", 0.3277, 0.1565, 0.9941], ["Ga", 0.5073, 0.5008, 0.9989], ["Ga", 0.6644, 0.8312, 0.0053], ["Ga", 0.4936, 0.997, 0.0025], ["Ga", 0.682, 0.3397, 0.9966], ["Ga", 0.8384, 0.6707, 0.0011], ["Ga", 0.8246, 0.1526, 0.9962], ["N", 0.1701, 0.6661, 0.0146], ["N", 0.3306, 0.9998, 0.0143], ["N", 0.1695, 0.1665, 0.0127], ["N", 0.3383, 0.5012, 0.0125], ["N", 0.4996, 0.8348, 0.0166], ["N", 0.5051, 0.3305, 0.0093], ["N", 0.6685, 0.6634, 0.0146], ["N", 0.8342, 0.998, 0.0142], ["N", 0.6668, 0.1674, 0.0118], ["N", 0.8408, 0.5037, 0.0128], ["N", 0.9997, 0.8332, 0.0154], ["N", 0.9973, 0.3228, 0.0118], ["Ga", 0.1661, 0.667, 0.0553], ["Ga", 0.3325, 0.001, 0.0544], ["Ga", 0.168, 0.1666, 0.0536], ["Ga", 0.3339, 0.4987, 0.0545], ["Ga", 0.4999, 0.8343, 0.0567], ["Ga", 0.5004, 0.3312, 0.0523], ["Ga", 0.667, 0.6652, 0.0552], ["Ga", 0.8351, 0.0017, 0.0548], ["Ga", 0.6678, 0.1679, 0.0535], ["Ga", 0.8337, 0.5002, 0.0541], ["Ga", 0.9997, 0.8336, 0.0553], ["Ga", 0.9993, 0.3303, 0.0533], ["N", 0.0, 0.5, 0.0679], ["N", 0.1667, 0.8333, 0.0679], ["N", 0.0, 0.0, 0.0679], ["N", 0.1667, 0.3333, 0.0679], ["N", 0.3333, 0.6667, 0.0679], ["N", 0.3333, 0.1667, 0.0679], ["N", 0.5, 0.5, 0.0679], ["N", 0.6667, 0.8333, 0.0679], ["N", 0.5, 0.0, 0.0679], ["N", 0.6667, 0.3333, 0.0679], ["N", 0.8333, 0.6667, 0.0679], ["N", 0.8333, 0.1667, 0.0679], ["Ga", 0.0, 0.5, 0.109], ["Ga", 0.1667, 0.8333, 0.109], ["Ga", 0.0, 0.0, 0.109], ["Ga", 0.1667, 0.3333, 0.109], ["Ga", 0.3333, 0.6667, 0.109], ["Ga", 0.3333, 0.1667, 0.109], ["Ga", 0.5, 0.5, 0.109], ["Ga", 0.6667, 0.8333, 0.109], ["Ga", 0.5, 0.0, 0.109], ["Ga", 0.6667, 0.3333, 0.109], ["Ga", 0.8333, 0.6667, 0.109], ["Ga", 0.8333, 0.1667, 0.109], ["N", 0.1667, 0.6667, 0.1224], ["N", 0.3333, 1.0, 0.1224], ["N", 0.1667, 0.1667, 0.1224], ["N", 0.3333, 0.5, 0.1224], ["N", 0.5, 0.8333, 0.1224], ["N", 0.5, 0.3333, 0.1224], ["N", 0.6667, 0.6667, 0.1224], ["N", 0.8333, 1.0, 0.1224], ["N", 0.6667, 0.1667, 0.1224], ["N", 0.8333, 0.5, 0.1224], ["N", 0.0, 0.8333, 0.1224], ["N", 1.0, 0.3333, 0.1224], ["Ga", 0.1667, 0.6667, 0.1635], ["Ga", 0.3333, 1.0, 0.1635], ["Ga", 0.1667, 0.1667, 0.1635], ["Ga", 0.3333, 0.5, 0.1635], ["Ga", 0.5, 0.8333, 0.1635], ["Ga", 0.5, 0.3333, 0.1635], ["Ga", 0.6667, 0.6667, 0.1635], ["Ga", 0.8333, 1.0, 0.1635], ["Ga", 0.6667, 0.1667, 0.1635], ["Ga", 0.8333, 0.5, 0.1635], ["Ga", 0.0, 0.8333, 0.1635], ["Ga", 1.0, 0.3333, 0.1635], ["N", 0.0, 0.5, 0.1769], ["N", 0.1667, 0.8333, 0.1769], ["N", 0.0, 0.0, 0.1769], ["N", 0.1667, 0.3333, 0.1769], ["N", 0.3333, 0.6667, 0.1769], ["N", 0.3333, 0.1667, 0.1769], ["N", 0.5, 0.5, 0.1769], ["N", 0.6667, 0.8333, 0.1769], ["N", 0.5, 0.0, 0.1769], ["N", 0.6667, 0.3333, 0.1769], ["N", 0.8333, 0.6667, 0.1769], ["N", 0.8333, 0.1667, 0.1769], ["Ga", 0.0, 0.5, 0.218], ["Ga", 0.1667, 0.8333, 0.218], ["Ga", 0.0, 0.0, 0.218], ["Ga", 0.1667, 0.3333, 0.218], ["Ga", 0.3333, 0.6667, 0.218], ["Ga", 0.3333, 0.1667, 0.218], ["Ga", 0.5, 0.5, 0.218], ["Ga", 0.6667, 0.8333, 0.218], ["Ga", 0.5, 0.0, 0.218], ["Ga", 0.6667, 0.3333, 0.218], ["Ga", 0.8333, 0.6667, 0.218], ["Ga", 0.8333, 0.1667, 0.218], ["N", 0.1667, 0.6667, 0.2314], ["N", 0.3333, 1.0, 0.2314], ["N", 0.1667, 0.1667, 0.2314], ["N", 0.3333, 0.5, 0.2314], ["N", 0.5, 0.8333, 0.2314], ["N", 0.5, 0.3333, 0.2314], ["N", 0.6667, 0.6667, 0.2314], ["N", 0.8333, 1.0, 0.2314], ["N", 0.6667, 0.1667, 0.2314], ["N", 0.8333, 0.5, 0.2314], ["N", 0.0, 0.8333, 0.2314], ["N", 1.0, 0.3333, 0.2314], ["H", 0.3333, 1.0, 0.2528], ["H", 0.1667, 0.1667, 0.2528], ["H", 0.3333, 0.5, 0.2528], ["H", 0.5, 0.8333, 0.2528], ["H", 0.6667, 0.6667, 0.2528], ["H", 0.6667, 0.1667, 0.2528], ["H", 0.8333, 0.5, 0.2528], ["H", 0.0, 0.8333, 0.2528], ["H", 1.0, 0.3333, 0.2528], ["N", 0.1019, 0.4822, 0.8203], ["Al", 0.6647, 0.3306, 0.8569], ["Al", 0.7329, 0.7037, 0.7492], ["O", 0.3613, 0.6149, 0.9341], ["Al", 0.895, 0.0316, 0.939], ["Al", 0.2134, 0.2013, 0.938], ["Al", 0.3289, 0.3222, 0.7596], ["N", 0.1633, 0.0462, 0.6846], ["N", 0.2769, 0.9122, 0.84], ["N", 0.2538, 0.346, 0.6768], ["N", 0.2955, 0.1116, 0.956], ["N", 0.0612, 0.9799, 0.8518], ["Al", 0.5595, 0.2711, 0.742], ["O", 0.6693, 0.8124, 0.7361], ["O", 0.9437, 0.143, 0.662], ["O", 0.6804, 0.2483, 0.7672], ["Al", 0.3025, 0.3254, 0.6427], ["Al", 0.2566, 0.0651, 0.7177], ["Al", 0.1093, 0.0259, 0.8904], ["O", 0.3658, 0.8798, 0.7838], ["O", 0.8388, 0.1824, 0.8073], ["Al", 0.5738, 0.0531, 0.8953], ["Al", 0.0623, 0.9843, 0.7616], ["Al", 0.0118, 0.541, 0.6714], ["O", 0.6925, 0.6017, 0.779], ["O", 0.8432, 0.9344, 0.814], ["Al", 0.9438, 0.74, 0.646], ["Al", 0.9517, 0.2238, 0.8921], ["Al", 0.3554, 0.4776, 0.7025], ["Al", 0.9398, 0.2859, 0.8389], ["O", 0.0386, 0.68, 0.8647], ["N", 0.0515, 0.5156, 0.6317], ["O", 0.9056, 0.1283, 0.8589], ["O", 0.353, 0.3855, 0.797], ["O", 0.3851, 0.852, 0.725], ["O", 0.4766, 0.8901, 0.677], ["Al", 0.0977, 0.5438, 0.8599], ["O", 0.3023, 0.1131, 0.8894], ["O", 0.7666, 0.8552, 0.9263], ["Si", 0.1522, 0.1054, 0.8244], ["O", 0.4518, 0.1267, 0.718], ["O", 0.9703, 0.609, 0.9239], ["Al", 0.1042, 0.1774, 0.6867], ["Al", 0.0882, 0.8181, 0.8396], ["O", 0.6097, 0.3761, 0.8877], ["O", 0.7595, 0.0908, 0.9013], ["O", 0.7145, 0.6424, 0.7146], ["O", 0.7714, 0.6158, 0.6265], ["N", 0.9097, 0.6239, 0.6756], ["Al", 0.519, 0.8778, 0.6418], ["Si", 0.6358, 0.469, 0.6399], ["O", 0.1735, 0.378, 0.7658], ["O", 0.2626, 0.5586, 0.7183], ["Al", 0.6634, 0.1359, 0.7945], ["Al", 0.1065, 0.7318, 0.9004], ["Al", 0.4707, 0.2577, 0.9071], ["O", 0.196, 0.6666, 0.6767], ["Al", 0.5386, 0.0309, 0.7022], ["Al", 0.4611, 0.3151, 0.8069], ["O", 0.8302, 0.7015, 0.9621], ["O", 0.9505, 0.3634, 0.6775], ["O", 0.4138, 0.4233, 0.7309], ["Si", 0.9331, 0.4682, 0.9403], ["O", 0.1541, 0.3203, 0.6246], ["Al", 0.1999, 0.3928, 0.8053], ["Al", 0.7412, 0.9863, 0.7446], ["Al", 0.5898, 0.923, 0.9481], ["O", 0.0109, 0.7091, 0.8091], ["Al", 0.2596, 0.5636, 0.7541], ["N", 0.5419, 0.1419, 0.9252], ["O", 0.7501, 0.8391, 0.8691], ["N", 0.5309, 0.8749, 0.9096], ["O", 0.131, 0.8163, 0.9647], ["Al", 0.1606, 0.998, 0.6478], ["O", 0.0514, 0.8674, 0.9103], ["O", 0.6035, 0.371, 0.8273], ["O", 0.2883, 0.1612, 0.6289], ["O", 0.3688, 0.3371, 0.92], ["O", 0.4529, 0.9368, 0.9655], ["O", 0.8235, 0.3418, 0.8502], ["O", 0.6831, 0.8965, 0.6282], ["Al", 0.3524, 0.7246, 0.6973], ["O", 0.8898, 0.5111, 0.7764], ["O", 0.5402, 0.0385, 0.6259], ["O", 0.2769, 0.8476, 0.9186], ["O", 0.5381, 0.1282, 0.8667], ["O", 0.5383, 0.5366, 0.9594], ["O", 0.1941, 0.156, 0.7428], ["O", 0.7676, 0.8785, 0.6803], ["Al", 0.2677, 0.8329, 0.7524], ["O", 0.9841, 0.976, 0.9624], ["Al", 0.2076, 0.6964, 0.6398], ["O", 0.9343, 0.341, 0.7468], ["O", 0.5163, 0.0907, 0.8139], ["O", 0.6775, 0.1608, 0.6754], ["Al", 0.8793, 0.9631, 0.8491], ["O", 0.6522, 0.3368, 0.6265], ["O", 0.0516, 0.3744, 0.8716], ["O", 0.9162, 0.8031, 0.7608], ["N", 0.7286, 0.4031, 0.7261], ["O", 0.7069, 0.0743, 0.7185], ["O", 0.9937, 0.1932, 0.7118], ["O", 0.4852, 0.4516, 0.6269], ["Al", 0.0091, 0.3273, 0.6433], ["Al", 0.0016, 0.825, 0.9464], ["Al", 0.7312, 0.2137, 0.9363], ["Al", 0.3604, 0.9975, 0.9417], ["O", 0.4081, 0.6476, 0.7739], ["Al", 0.374, 0.4716, 0.9408], ["O", 0.4754, 0.6547, 0.6901], ["O", 0.3231, 0.1853, 0.832], ["O", 0.616, 0.4518, 0.6724], ["O", 0.1281, 0.0207, 0.7959], ["O", 0.1072, 0.226, 0.8215], ["Al", 0.0197, 0.2437, 0.747], ["N", 0.0464, 0.1333, 0.9137], ["O", 0.1834, 0.9259, 0.7433], ["Si", 0.3988, 0.9248, 0.8178], ["Al", 0.6818, 0.7081, 0.9503], ["O", 0.7717, 0.3698, 0.9584], ["O", 0.0479, 0.4977, 0.9639], ["O", 0.4706, 0.8306, 0.8244], ["N", 0.9226, 0.0663, 0.7627], ["Si", 0.8193, 0.3846, 0.7521], ["Al", 0.6942, 0.8944, 0.8959], ["Si", 0.8289, 0.037, 0.7931], ["N", 0.9703, 0.9275, 0.6324], ["Al", 0.7552, 0.5267, 0.6978], ["Al", 0.3467, 0.7314, 0.9118], ["Al", 0.842, 0.9623, 0.65], ["O", 0.1625, 0.6492, 0.7636], ["O", 0.8996, 0.3336, 0.9202], ["Al", 0.8465, 0.1908, 0.6923], ["O", 0.6109, 0.7984, 0.9682], ["O", 0.2266, 0.3386, 0.9614], ["N", 0.1394, 0.8221, 0.6323], ["Al", 0.6769, 0.196, 0.6402], ["N", 0.3722, 0.7309, 0.6261], ["O", 0.8373, 0.2299, 0.6242], ["O", 0.2091, 0.6413, 0.8885], ["Al", 0.8662, 0.6601, 0.7856], ["Al", 0.4941, 0.8089, 0.7885], ["N", 0.7728, 0.0896, 0.9574], ["Al", 0.6504, 0.7469, 0.7006], ["O", 0.452, 0.2657, 0.7701], ["Al", 0.3668, 0.085, 0.8558], ["Al", 0.0557, 0.5802, 0.7946], ["N", 0.6602, 0.9743, 0.7796]]}, "definitions": "The barrier for holes is the channel's valence edge less the insulator's, and that for electrons is the insulator's conduction edge less the channel's. By our own rule, the glass's valence edge passes over one filled level for every 20 anions, which in oxides usually puts it 0.2 to 0.7 eV under the highest, and with nitrogen can put it further. Its conduction edge passes over up to as many empty levels that are spread over fewer than ten atoms.", "run_times": ["r²SCAN and HSE06 on the channel's crystal (4 atoms): 11 s on 16 vCPUs (Intel Xeon).", "melt, quench and vibrations of the glass with PET-MAD, 6 runs (125 atoms): 1,931 to 3,127 s each on 4 vCPUs (AMD EPYC).", "r²SCAN relaxation of the glass in the DFT code, 6 runs (125 atoms): 85 to 412 s each on 16 vCPUs (AMD EPYC, Intel Xeon).", "levels of the glass in the DFT code, once with HSE06 and twice with dielectric-dependent PBE0, 6 runs (125 atoms): 119 to 422 s each on 16 vCPUs (AMD EPYC, Intel Xeon).", "melt and quench of the insulator on the channel with PET-MAD, 10 runs (316 atoms): 1,594 to 2,667 s each on 16 vCPUs (AMD EPYC).", "r²SCAN relaxation of the stack in the DFT code, 10 runs (406 atoms): 342 to 750 s each on 16 vCPUs (AMD EPYC, Intel Xeon)."]}